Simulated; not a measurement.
{"formula": "KBrF6", "space_group": "R-3m", "property": "Seebeck coefficient against doping and temperature", "of": {"carriers": "holes"}, "method": {"name": "Boltzmann equation at a constant relaxation time, on HSE06's bands with spin–orbit coupling, as our own script fitted them to its levels and r²SCAN's", "program": "The DFT code and BoltzTraP2 26.3.1", "known_error": "In our only tests with gaps over 1 eV in r²SCAN, on three oxides and TiCoSb, whose gaps reach 2.2 eV, it fell short of all 14 measured coefficients, typically by a third."}, "notes": ["BoltzTraP2 interpolated the bands from 112 k-points that symmetry leaves distinct, and misses further points near the edges by about 1 meV.", "Each mass is that of one parabolic band with as many holes and the same conductivity or Seebeck coefficient.", "The values without an axis are for grains of all orientations side by side.", "While one sign of carrier conducts, the coefficient depends on how the relaxation time changes with energy, and not on its length. The second set of values has scattering in proportion to the density of states, which in doped crystals missed measurements by more, nearly always falling short, and sometimes had the wrong sign.", "Doping only moves the Fermi level in the static crystal's bands, which is crude at 10²¹ per cm³. Phonon drag and polarons are left out, and whether the crystal can be so doped or so heated isn't calculated.", "The remaining notes are on the crystal's structure and ground state.", "The gap of a halide in r²SCAN is typically 25 to 35% too narrow, by our tests."], "caution": "Some of these results are doubtful; see the notes after them.", "structure": {"cell": {"a": 7.581, "c": 7.284}, "sites": [["K", "3a", 0, 0, 0], ["Br", "3b", 0, 0, 0.5], ["F", "18h", 0.1149, 0.8851, 0.6538]], "relaxed_in": "r²SCAN", "starting_structure": "a calculated one from the Materials Cloud three-dimensional crystals database, as copied in the data set Massive Atomic Diversity"}, "values": {"net_doping_per_cm3": [1e+18, 1e+19, 1e+20, 1e+21], "seebeck_coefficient_microvolt_per_K": {"300 K": [699, 501, 306, 133], "600 K": [784, 585, 387, 195], "900 K": [815, 617, 418, 220]}, "seebeck_coefficient_with_scattering_by_density_of_states_microvolt_per_K": {"300 K": [632, 434, 240, 73], "600 K": [732, 533, 336, 153], "900 K": [796, 598, 401, 212]}, "seebeck_coefficient_by_axis_microvolt_per_K": {"a": {"300 K": [701, 503, 308, 135], "600 K": [788, 589, 392, 199], "900 K": [820, 622, 424, 226]}, "c": {"300 K": [698, 500, 304, 131], "600 K": [780, 582, 384, 191], "900 K": [811, 612, 414, 215]}}, "conductivity_over_relaxation_time_1e18_per_ohm_m_s": {"300 K": [0.0087, 0.087, 0.86, 7.6], "600 K": [0.0065, 0.065, 0.64, 5.9], "900 K": [0.005, 0.05, 0.5, 4.6]}, "conductivity_over_relaxation_time_by_axis_1e18_per_ohm_m_s": {"a": {"300 K": [0.0058, 0.058, 0.57, 5.1], "600 K": [0.0044, 0.044, 0.44, 4.0], "900 K": [0.0035, 0.035, 0.35, 3.3]}, "c": {"300 K": [0.015, 0.15, 1.4, 13], "600 K": [0.011, 0.11, 1.0, 9.5], "900 K": [0.008, 0.08, 0.8, 7.4]}}, "fermi_level_below_the_valence_band_top_eV": {"300 K": [-0.15, -0.09, -0.02, 0.06], "600 K": [-0.36, -0.24, -0.12, 0.01], "900 K": [-0.59, -0.41, -0.23, -0.04]}, "conductivity_mass_in_electron_masses": {"300 K": [3.2, 3.2, 3.3, 3.7], "600 K": [4.4, 4.4, 4.4, 4.8], "900 K": [5.6, 5.6, 5.7, 6.1]}, "seebeck_mass_in_electron_masses": {"300 K": [4.9, 4.9, 5.0, 5.2], "600 K": [4.7, 4.7, 4.7, 4.6], "900 K": [4.0, 4.0, 4.0, 3.8]}, "highest_power_factor_over_relaxation_time_1e10_W_per_m_K2_s": {"300 K": 13, "600 K": 22, "900 K": 23}, "doping_at_that_power_factor_per_cm3": {"300 K": 8e+20, "600 K": 1e+21, "900 K": 1e+21}, "seebeck_coefficient_at_that_power_factor_microvolt_per_K": {"300 K": 148, "600 K": 195, "900 K": 220}, "gap_of_these_bands_eV": 4.79}, "ground_state": {"method": "r²SCAN", "program": "dft", "energy_above_hull_meV_per_atom": 0, "magnetic_order": "none"}, "notes_on_the_results": {"notes": ["The bands are r²SCAN's, corrected by a fit to HSE06's own levels at 59 k-points. Near the edges the fit misses a point that is left out of it by about 1 meV, on average.", "The bands have a gap of 4.79 eV, against a gap of 3.89 eV in r²SCAN with spin–orbit coupling.", "Within 0.3 eV of their top, the valence bands have maxima at a point near k = (0, 0, 0.83) (2 valleys). Here k is in the reciprocal axes of the conventional cell. Valleys with a barrier of under 15 meV between them count as one.", "The highest power factor is sought among the dopings of 10¹⁷ to 10²¹ per cm³ that give the coefficient the carriers' own sign, and leave the Fermi level within 0.5 eV of the gap. At 600 and 900 K it is still rising at one of those limits."]}, "run_times": {"this_property": ["r²SCAN+SOC single point with band energies, 2 runs (8 atoms, 100 k-points): 7 s (bands at 40 k-points) and 8 s (bands at 103 k-points) on 16 vCPUs (AMD EPYC).", "r²SCAN+SOC single point with band energies, 2 runs (8 atoms, 100 k-points): 7 s (bands at 1 k-point) and 9 s (bands at 12 k-points) on 4 vCPUs (AMD EPYC).", "Gaussian-process model of a hybrid's correction to the bands, 3 runs: 1 to 2 s each on 4 vCPUs (AMD EPYC), summing to 4 s.", "HSE06+SOC single point with band energies, 2 runs (8 atoms, 54 k-points, light settings): 62 s (bands at 20 k-points) and 65 s (bands at 27 k-points) on 16 vCPUs (AMD EPYC).", "BoltzTraP2, band interpolation and Boltzmann transport (8 atoms, 4 bands, 112 irreducible k-points): 3 s on 4 vCPUs (AMD EPYC).", "BoltzTraP2, band interpolation and search for valleys (8 atoms, 4 bands, 112 irreducible k-points): 2 s on 4 vCPUs (AMD EPYC).", "Together these used 40 vCPU-minutes."]}}